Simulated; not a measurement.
{"formula": "Ag2Nb4O11", "space_group": "Cc", "property": "Bader charges", "method": {"name": "r²SCAN, with Bader's analysis of the density", "program": "our DFT code", "known_error": "In our tests on over 100 crystals, our DFT code's and VASP's mean charges of an element differed by 0.01 e in the median, and by about 0.3 e at most, in perchlorates, where our DFT code's match a calculation with all the electrons."}, "notes": ["Sites are numbered by element in the order of the structure's list, and are given only where an element's atoms differ by 0.05 e or more.", "A Bader charge is not an oxidation state: in a salt it's usually smaller, and in an alloy it also counts how the atoms share the space.", "Our own script averages the atoms' charges, and gives any maximum of the density on a bond between two like atoms of a non-metal or metalloid to those atoms.", "The remaining notes are on the crystal's structure and ground state.", "r²SCAN puts Cu's and Ag's filled d levels too high, so such a compound's gap is typically 0.8 to 1.5 eV too narrow, and can close."], "values": {"mean_charges_e": {"Ag": 0.75, "Nb": 2.9, "O": -1.19}, "charges_of_unlike_sites_e": {"O1": -1.17, "O2": -1.21, "O3": -1.15, "O4": -1.16, "O5": -1.2, "O6": -1.22, "O7": -1.19, "O8": -1.2, "O9": -1.23, "O10": -1.19, "O11": -1.17}, "mean_basin_volumes_Å3": {"Ag": 19.0, "Nb": 8.9, "O": 12.2}}, "structure": {"cell": {"a": 11.048, "b": 6.106, "c": 12.822, "beta": 105.65}, "sites": [["Ag", "4a", 0, 0.2367, 0], ["Ag", "4a", 0.1588, 0.261, 0.4807], ["Nb", "4a", 0.0746, 0.3765, 0.7466], ["Nb", "4a", 0.2464, 0.0732, 0.2343], ["Nb", "4a", 0.3349, 0.2384, 0.9938], ["Nb", "4a", 0.3915, 0.4244, 0.7357], ["O", "4a", -0.0094, 0.3656, 0.5728], ["O", "4a", 0.0692, 0.019, 0.7362], ["O", "4a", 0.1474, 0.3645, 0.8943], ["O", "4a", 0.1831, 0.3617, 0.231], ["O", "4a", 0.2315, 0.087, 0.0744], ["O", "4a", 0.2259, 0.2558, 0.7044], ["O", "4a", 0.3022, 0.0071, 0.3871], ["O", "4a", 0.3385, 0.4896, 0.5774], ["O", "4a", 0.4087, 0.2452, 0.2587], ["O", "4a", 0.3999, 0.4142, 0.8885], ["O", "4a", 0.4534, 0.1353, 0.7358]], "relaxed_in": "r²SCAN", "starting_structure": "a measured one from the Crystallography Open Database"}, "ground_state": {"method": "r²SCAN", "program": "our DFT code", "energy_above_hull_meV_per_atom": 4, "magnetic_order": "none"}, "run_times": {"this_property": ["Our DFT code, r²SCAN single point with Bader charges (34 atoms, 96 k-points): 30 s on 16 vCPUs (AMD EPYC)."]}}